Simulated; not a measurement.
{"formula": "C11H9CuIN3O", "space_group": "P-1", "property": "Seebeck coefficient against doping and temperature", "of": {"carriers": "holes"}, "method": {"name": "Boltzmann equation at a constant relaxation time, on r²SCAN's bands with spin–orbit coupling and without rVV10", "program": "The DFT code and BoltzTraP2 26.3.1", "known_error": "In our only tests with gaps over 1 eV in r²SCAN, on three oxides and TiCoSb, whose gaps reach 2.2 eV, it fell short of all 14 measured coefficients, typically by a third. Our checks add no k-points between the lines that a note describes, so a value can occasionally be off by several times what they show, above all where many bands cross near an edge, as in a supercell."}, "notes": ["Each mass is that of one parabolic band with as many holes and the same conductivity or Seebeck coefficient. Those are of the holes alone, and count the undoped crystal's own among them.", "The values without an axis are for grains of all orientations side by side. In so low a symmetry the axes are the conductivity's principal ones, which are found anew at each doping and temperature.", "While one sign of carrier conducts, the coefficient depends on how the relaxation time changes with energy, and not on its length. The second set of values has scattering in proportion to the density of states, which in doped crystals missed measurements by more, nearly always falling short, and sometimes had the wrong sign.", "The highest power factor is sought among the dopings of 10¹⁷ to 10²¹ per cm³ that give the coefficient the carriers' own sign, and leave the Fermi level within 0.5 eV of the gap.", "Doping only moves the Fermi level in the static crystal's bands, which is crude at 10²¹ per cm³. Phonon drag and polarons are left out, and whether the crystal can be so doped or so heated isn't calculated.", "The remaining notes are on the crystal's structure and ground state.", "r²SCAN binds monovalent Cu in halides too weakly against divalent Cu and the metal, by 0.3 to 0.5 eV for each Cu atom in our tests against measurement. So it makes the real CuCl, CuBr and CuI unstable, and halides with less Cu too stable.", "r²SCAN+rVV10 puts Cu's and Ag's filled d levels too high, so such a compound's gap is typically 0.6 to 1.1 eV too narrow, and can close."], "caution": "Some of these results are doubtful; see the notes after them.", "structure": {"cell": {"a": 8.567, "b": 8.754, "c": 9.231, "alpha": 69.69, "beta": 69.55, "gamma": 85.41}, "sites": [["Cu", "2i", 0.0652, 0.1041, 0.3617], ["C", "2i", 0.0077, 0.7411, 0.1603], ["C", "2i", 0.1254, 0.8056, 0.8685], ["C", "2i", 0.1474, 0.7538, 0.0205], ["C", "2i", 0.1445, 0.2136, 0.8588], ["C", "2i", 0.1548, 0.1609, 0.0148], ["C", "2i", 0.2213, 0.426, 0.2092], ["C", "2i", 0.3134, 0.713, 0.0358], ["C", "2i", 0.3301, 0.5588, 0.1597], ["C", "2i", 0.3469, 0.2637, 0.3883], ["C", "2i", 0.4536, 0.5382, 0.2307], ["C", "2i", 0.4614, 0.3892, 0.3463], ["O", "2i", 0.4257, 0.9479, 0.837], ["N", "2i", 0.0226, 0.1538, 0.1496], ["N", "2i", 0.2289, 0.2813, 0.3202], ["N", "2i", 0.4483, 0.8032, 0.9495], ["H", "2i", 0.0199, 0.7005, 0.2807], ["H", "2i", 0.1239, 0.4351, 0.1572], ["H", "2i", 0.2289, 0.8139, 0.7569], ["H", "2i", 0.2545, 0.2165, 0.7541], ["H", "2i", 0.2718, 0.1241, 0.0344], ["H", "2i", 0.3495, 0.1445, 0.4774], ["H", "2i", 0.4452, 0.6312, 0.5952], ["H", "2i", 0.4614, 0.0019, 0.2232], ["H", "2i", 0.4603, 0.3607, 0.8043], ["I", "2i", 0.2116, 0.8289, 0.4322]], "relaxed_in": "r²SCAN+rVV10", "starting_structure": "a measured one from the Crystallography Open Database"}, "values": {"net_doping_per_cm3": [1e+18, 1e+19, 1e+20, 1e+21], "seebeck_coefficient_microvolt_per_K": {"300 K": [697, 498, 298, 71], "600 K": [706, 515, 315, 102], "900 K": [-804, 223, 352, 164]}, "seebeck_coefficient_with_scattering_by_density_of_states_microvolt_per_K": {"300 K": [697, 498, 297, 71], "600 K": [627, 525, 327, 124], "900 K": [-858, -611, 366, 236]}, "seebeck_coefficient_by_axis_microvolt_per_K": {"best conducting": {"300 K": [696, 498, 297, 70], "600 K": [701, 505, 305, 84], "900 K": [-853, 295, 324, 119]}, "second": {"300 K": [697, 499, 298, 72], "600 K": [719, 529, 330, 134], "900 K": [-798, 218, 401, 229]}, "third": {"300 K": [700, 502, 301, 75], "600 K": [710, 540, 341, 134], "900 K": [-368, 24, 381, 205]}}, "conductivity_over_relaxation_time_1e18_per_ohm_m_s": {"300 K": [5.1e-05, 0.00051, 0.005, 0.035], "600 K": [2.6e-05, 0.00026, 0.0025, 0.019], "900 K": [0.00045, 0.00024, 0.0019, 0.016]}, "conductivity_over_relaxation_time_by_axis_1e18_per_ohm_m_s": {"best conducting": {"300 K": [0.0001, 0.001, 0.0099, 0.071], "600 K": [5.1e-05, 0.00051, 0.005, 0.036], "900 K": [0.00093, 0.00039, 0.0034, 0.026]}, "second": {"300 K": [3.3e-05, 0.00033, 0.0032, 0.023], "600 K": [1.8e-05, 0.00018, 0.0017, 0.013], "900 K": [0.00032, 0.0002, 0.0015, 0.014]}, "third": {"300 K": [1.7e-05, 0.00017, 0.0017, 0.012], "600 K": [9.8e-06, 9.7e-05, 0.00095, 0.0074], "900 K": [9.9e-05, 0.00014, 0.00082, 0.0071]}}, "undoped_seebeck_coefficient_microvolt_per_K": {"600 K": -1152, "900 K": -790}, "undoped_seebeck_coefficient_with_scattering_by_density_of_states_microvolt_per_K": {"600 K": -1136, "900 K": -781}, "undoped_seebeck_coefficient_by_axis_microvolt_per_K": {"best conducting": {"600 K": -1167, "900 K": -800}, "second": {"600 K": -1149, "900 K": -784}, "third": {"600 K": -1005, "900 K": -679}}, "undoped_conductivity_over_relaxation_time_1e18_per_ohm_m_s": {"600 K": 1.8e-05, "900 K": 0.0011}, "undoped_conductivity_over_relaxation_time_by_axis_1e18_per_ohm_m_s": {"best conducting": {"600 K": 3.6e-05, "900 K": 0.0024}, "second": {"600 K": 1.3e-05, "900 K": 0.00081}, "third": {"600 K": 3.4e-06, "900 K": 0.00019}}, "undoped_carriers_of_each_sign_per_cm3": {"600 K": 4800000000000000.0, "900 K": 4.4e+17}, "fermi_level_below_the_valence_band_top_eV": {"300 K": [-0.2, -0.14, -0.08, -0.01], "600 K": [-0.41, -0.29, -0.17, -0.04], "900 K": [-0.61, -0.45, -0.27, -0.06]}, "conductivity_mass_in_electron_masses": {"300 K": [550, 550, 570, 800], "600 K": [1100, 1100, 1100, 1500], "900 K": [1500, 1500, 1500, 1800]}, "seebeck_mass_in_electron_masses": {"300 K": [4.8, 4.8, 4.6, 2.4], "600 K": [2.7, 2.7, 2.7, 1.9], "900 K": [2.5, 2.5, 2.5, 2.3]}, "highest_power_factor_over_relaxation_time_1e10_W_per_m_K2_s": {"300 K": 0.054, "600 K": 0.034, "900 K": 0.043}, "doping_at_that_power_factor_per_cm3": {"300 K": 3e+20, "600 K": 3e+20, "900 K": 7e+20}, "seebeck_coefficient_at_that_power_factor_microvolt_per_K": {"300 K": 207, "600 K": 205, "900 K": 188}, "gap_of_these_bands_eV": 1.3}, "ground_state": {"method": "r²SCAN+rVV10", "program": "dft", "energy_above_hull_meV_per_atom": 297, "magnetic_order": "none"}, "notes_on_the_results": {"notes": ["The undoped crystal's own electrons and holes change the coefficient by 10 μV/K or more up to 10¹⁹ per cm³ at 900 K, and the second set's often at heavier doping and lower temperature too. Those values, of which some even have their sign reversed, hang on the gap, and on giving electrons and holes the same relaxation time. r²SCAN usually makes a gap too narrow. HSE06 gives these bands a gap of 2.62 eV.", "The holes are so heavy that they may hop rather than move in bands, which the calculation assumes.", "The bands have a gap of 1.30 eV, against a gap of 1.31 eV without spin–orbit coupling.", "Within 0.3 eV of their top, the valence bands have maxima at the zone-boundary point k = (0.5, 0.5, 0.5) (one valley) and at the zone-boundary point k = (0.5, 0, 0) (one valley, 0.23 eV lower). Here k is in the reciprocal axes of the conventional cell. Valleys with a barrier of under 15 meV between them count as one. Where two bands cross, the interpolation can make the crossing look like a valley.", "The sums count the calculated bands' states within 1.2 eV of the band edges, with BoltzTraP2's limit on the Fermi function's argument (fd._FD_XMAX) set to 60. For the second set, our script finds the mean squared velocity at each energy in bins of 0.005 meV, on up to eight randomly shifted k-meshes.", "BoltzTraP2 interpolated the bands from 162 k-points that symmetry leaves distinct, and misses further points near the edges by about 1 meV. The crystal's lattice planes lie up to 8.2 Å apart, so each k-point near a band edge was put on a line of 16 across the zone, at right angles to those planes. As a check, the sums were repeated with lines of half as many, and with a Fourier series that is smoother from one line to the next, each time with other random shifts. That changes the given tables of Seebeck coefficients and conductivities by 5% or less, with a coefficient's size taken as at least 86 μV/K and at most 500.", "The undoped values hang on the gap, and the coefficient above all on the assumption that electrons and holes have the same relaxation time. At 600 K they hold only for a perfect crystal, since a real one's defects can outnumber so few carriers. At 300 K so few carriers cross the gap that they aren't given."]}, "run_times": {"this_property": ["r²SCAN single point, 2 runs (52 atoms): 11 s (18 k-points) and 26 s (80 k-points) on 16 vCPUs (AMD EPYC).", "r²SCAN single point with band energies, 3 runs (52 atoms, 18 k-points): from 17 s (bands at 30 k-points) to 37 s (bands at 98 k-points) on 16 vCPUs (AMD EPYC), summing to 75 s.", "r²SCAN+SOC single point with band energies, 2 runs (52 atoms, 18 k-points): 79 s (bands at 40 k-points) and 80 s (bands at 42 k-points) on 16 vCPUs (Intel Xeon).", "r²SCAN+SOC single point with band energies (52 atoms, 18 k-points, bands at 126 k-points): 3.9 min on 16 vCPUs (Intel Xeon).", "BoltzTraP2, band interpolation and Boltzmann transport, 3 runs (52 atoms, 16 bands): from 10 s (82 irreducible k-points) to 13 s (162 irreducible k-points) on 4 vCPUs (AMD EPYC), summing to 33 s.", "BoltzTraP2, band interpolation and search for valleys (52 atoms, 16 bands, 42 irreducible k-points): 1 s on 4 vCPUs (AMD EPYC).", "Together these used 2.3 vCPU-hours."]}}